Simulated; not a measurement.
{"formula": "CaCo2O4", "space_group": "Pnma", "property": "point defect", "of": {"defect": "Cl on O's site", "site": ["O", "4c", 0.3026, 0.25, 0.8453]}, "method": {"name": "DD-RSH-CAM supercell at one k-point, with the atoms held where r²SCAN left them after a search in PBEsol, and corrected for its size", "program": "VASP 6.6.1, with our DFT code for the band gap and the permittivities, and pydefect 0.10.1 for the correction", "known_error": "Seventeen donors' levels were 0.19 eV from measured ones on average, but the six deeper than 0.1 eV were 0.4 off and the worst 1.7."}, "notes": ["The host's Co may turn high-spin beside a defect, which wasn't sought, so lower states may have been missed.", "The remaining notes are on the crystal's structure and ground state.", "A real form can lie above another if it is made at high pressure or temperature. DFT can also misrank two forms, as r²SCAN puts rutile above anatase, and hcp Co above bcc.", "The gap in r²SCAN is typically 20 to 30% too narrow, by our tests."], "caution": "Some of these results are doubtful; see the notes after them.", "values": {"stable_charges": null, "transition_levels": null}, "structure": {"cell": {"a": 8.763, "b": 2.899, "c": 10.244}, "sites": [["Ca", "4c", 0.2385, 0.25, 0.1638], ["Co", "4c", 0.056, 0.25, 0.3883], ["Co", "4c", 0.0844, 0.25, 0.9024], ["O", "4c", 0.0804, 0.25, 0.5719], ["O", "4c", 0.3026, 0.25, 0.8453], ["O", "4c", 0.3862, 0.25, 0.5235], ["O", "4c", 0.4681, 0.25, 0.288]], "relaxed_in": "r²SCAN", "starting_structure": "a calculated one from the Materials Project"}, "ground_state": {"method": "r²SCAN", "program": "our DFT code", "energy_above_hull_meV_per_atom": 34, "magnetic_order": "none"}, "notes_on_the_results": {"notes": ["Charges from +1 to −1 were calculated, in a supercell of 112 atoms whose images lie 10.5 Å apart. There, at one mean-value k-point, away from Γ, VASP relaxed twelve defect structures with PBEsol, and then, with r²SCAN, the best at each charge that the defect held. A relaxation stops, often at its first step in the second functional, once it is predicted to gain under 4 meV more in the first or 8 meV in the second, and that gain is counted. One that runs out of steps may have up to 50 meV left. The size correction (after Kumagai and Oba) uses a static permittivity of 11.4 to 11.6 by axis. Of three sites it is on the one that is lowest at a charge of +1, by 0.90 and 0.98 eV in PBEsol. Its other charges were started only there, and on another site its levels may differ. Of the four sites that O has, only three were calculated.", "VASP then ran DD-RSH-CAM on two of the defect's structures and on the perfect cell, with the atoms held. Those are the states that were stable in r²SCAN or might become so, and the hybrid hasn't tested any other charge. The valence-band top is the perfect cell's highest level, moved by r²SCAN's step from its k-point to the true top, and the gap of 5.4 eV is DD-RSH-CAM's by our DFT code. DD-RSH-CAM's share of exact exchange falls from 100% at short range to 13% at long range, which is the inverse of the crystal's electronic permittivity, and is half way between at 0.3 Å. Where a band edge is made of d levels whose shell isn't full, DD-RSH-CAM's gap can be far too wide: by 1 to 3 eV in the monoxides from MnO to NiO (Liu et al., 2020, J. Phys.: Condens. Matter 32, 015502). In our tests it is 0.7 eV too wide in TiO₂, whose shell is empty, and in LiCoO₂, whose cobalt has no moment, it is 6.5 eV where HSE06 gives 4.2.", "Its levels in DD-RSH-CAM aren't settled, since not every run finished soundly.", "Counting from the valence-band top, the study from r²SCAN's energies, in HSE06's gap of 3.6 eV, has (+1/0) at 2.42 eV. That puts (+1/0) 1.13 eV below HSE06's conduction-band bottom.", "These further numbers aren't settled. DD-RSH-CAM has only a state at a charge of +1, and so no level.", "The remaining notes are on the crystal's structure and ground state.", "The crystal lies 34 meV per atom above another structure of this formula, one from the Materials Project in space group Pmmn."]}, "run_times": {"this_property": ["Our DFT code, r²SCAN DFPT permittivity and Born charges with their ground state (28 atoms, 108 k-points, further k-points of its own for the field's response): 45 s on 16 vCPUs (AMD EPYC).", "Our DFT code, RPA@r²SCAN dielectric matrix at one q-point with its ground state (28 atoms, 3 k-points, 1,086 empty bands, 150 eV screening cutoff): 43 s on 16 vCPUs (Intel Xeon).", "Our DFT code, DD-RSH-CAM single point (28 atoms, 81 k-points): 7.0 min on 16 vCPUs (Intel Xeon).", "Our DFT code, DD-RSH-CAM's screened stand-in single point with band energies (28 atoms, 81 k-points, bands at 4 k-points): 9.3 min on 16 vCPUs (Intel Xeon).", "Our DFT code, r²SCAN single point (28 atoms, 40 k-points): 13 s on 4 vCPUs (AMD EPYC).", "Our DFT code, HSE06 single point with band energies (28 atoms, 81 k-points, bands at 4 k-points): 5.1 min on 16 vCPUs (AMD EPYC).", "Our DFT code, r²SCAN single point with band energies (28 atoms, 108 k-points, bands at 4 k-points): 30 s on 4 vCPUs (AMD EPYC).", "Our DFT code, r²SCAN DFPT Γ-point phonons, permittivity and Born charges with their ground state (28 atoms, 108 k-points, further k-points of its own for the field's response): 1.9 min on 16 vCPUs (AMD EPYC).", "pydefect, finite-size charge corrections, 12 runs: 2 to 4 s each on 4 vCPUs (AMD EPYC), summing to 38 s.", "Its runs, timed or not, include those on the perfect crystal, and the semilocal search for the defect's structures."]}}